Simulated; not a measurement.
{"formula": "InGa3O6", "space_group": "P-1", "property": "band gap", "method": {"name": "HSE06, without phonons or spin–orbit coupling, but for the values that name the coupling", "program": "dft", "known_error": "In our tests on 31 oxides and halides of Zn, Cd, Ga, In, Ge, Sn or Sb, HSE06's gap was nearly always narrower than the measured one, by 0.55 eV on average."}, "notes": ["HSE06's band edges were sought on its k-mesh, at points where the ground state's bands lie at or near their edges, and where its own levels pointed to a narrower gap. So a place that symmetry doesn't fix is usually taken from those bands, and is only rough.", "Coordinates of k are in the reciprocal axes of the conventional cell."], "values": {"band_gap_eV": 3.76, "gap_type": "indirect, but nearly direct", "valence_top_at": "near k = (0.33, 0.1, 0.17)", "conduction_bottom_at": "Γ", "least_direct_gap_eV": 3.78, "least_direct_gap_at": "Γ", "band_gap_with_spin_orbit_eV": 3.76}, "measured": ["Measured on (In0.25Ga0.75)2O3 (alloy): band gap 4.55 eV (film).", "Measured on In0.5Ga1.5O3 (alloy, monoclinic beta-Ga2O3 type (dominant), C2/m): band gap 4.55 eV (film).", "Measured on (In0.25Ga0.75)2O3 (alloy): band gap 4.55 eV (PLD film)."], "structure": {"cell": {"a": 6.289, "b": 6.498, "c": 6.677, "alpha": 72, "beta": 61.95, "gamma": 75.79}, "sites": [["In", "2i", 0.0768, 0.3118, 0.195], ["Ga", "2i", 0.1081, 0.1729, 0.7089], ["Ga", "2i", 0.4052, 0.8117, 0.2941], ["Ga", "2i", 0.4222, 0.6883, 0.8169], ["O", "2i", 0.0628, 0.6664, 0.0614], ["O", "2i", 0.1295, 0.9665, 0.2635], ["O", "2i", 0.2392, 0.3233, 0.4042], ["O", "2i", 0.3013, 0.6778, 0.6035], ["O", "2i", 0.3683, 0.0101, 0.7688], ["O", "2i", 0.4555, 0.3527, 0.9321]], "relaxed_in": "r²SCAN", "starting_structure": "an ordered model of a disordered alloy, made by putting other elements into a structure from the Materials Project or the Crystallography Open Database and relaxing it with the learned potential PET-OMat"}, "ground_state": {"method": "r²SCAN", "program": "dft", "energy_above_hull_meV_per_atom": 12, "band_gap_eV": 2.64, "magnetic_order": "none"}, "notes_on_the_results": {"notes": ["Spin–orbit coupling doesn't change the gap in r²SCAN on this structure, and so is taken not to change HSE06's."]}, "run_times": {"this_property": ["HSE06 single point with band energies (20 atoms, 48 k-points, bands at 7 k-points): 32 s on 16 vCPUs (AMD EPYC).", "r²SCAN+SOC single point with band energies (20 atoms, 48 k-points, with a search for the band edges over many further k-points): 17 s on 16 vCPUs (AMD EPYC).", "Together these used 13 vCPU-minutes.", "Of these, the runs added for a study of the band edges with spin–orbit coupling (methods run: r²SCAN+SOC) used 4.5 vCPU-minutes.", "A calculation may also rest on runs that weren't added for it."]}}